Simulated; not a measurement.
{"formula": "Sr2RhPdAl6", "space_group": "R-3m", "property": "optical response and colour of a metal", "method": {"name": "r²SCAN", "program": "dft", "known_error": "In our tests on 21 metals, its reflectance near 633 nm missed the measured one by 4 percentage points in the median, but by 19 to 28 in copper, TiN and AuAl₂, and in an earlier test by 38 in VN."}, "notes": ["The spectrum is that of independent particles, without local fields or spin–orbit coupling. The free electrons' damping isn't calculated, but taken as 0.1 eV. The transitions between bands are smeared by 0.1 eV, and their lifetimes, which would smooth peaks and dips, are left out.", "A reflectance is a flat surface's at normal incidence, and the colour is that of its mirror reflection in daylight. They and ε are means over polarisations. The film is free-standing and has that mean ε, and the sunlight is AM1.5G. The sphere is far smaller than the wavelength, and a value for a range is a mean over photon energy. The dip is the lowest clear local minimum from 390 to 750 nm, and its place is only rough.", "The lowest plasmon is taken as the first energy at which ε₁ rises through zero with an ε₂ under 2, or under 5 if that zero is sharp. The strongest peak of energy loss can lie far higher. Over 8 eV ε₁ often grazes zero, so the plasmon can be many eV wide, and another zero could have counted. Its energy hasn't been tested against measurement."], "structure": {"cell": {"a": 6.59, "c": 17.18}, "sites": [["Sr", "6c", 0, 0, 0.2051], ["Rh", "3a", 0, 0, 0], ["Pd", "3b", 0, 0, 0.5], ["Al", "18h", 0.1362, 0.8638, 0.6159]], "relaxed_in": "r²SCAN", "starting_structure": "a calculated one from the Alexandria database"}, "values": {"unscreened_plasma_energy_of_free_electrons_eV": 2.61, "least_unscreened_plasma_energy_over_polarisations_eV": 2.56, "polarisation_of_plasmon_and_onset": "none, as they are those of the mean ε", "lowest_plasmon_eV": 12.93, "interband_onset_eV": null, "reflectance_percent": {"450 nm": 52, "550 nm": 55, "633 nm": 51, "650 nm": 51}, "permittivity_at_633_nm": {"ε1": 2.3, "ε2": 20}, "dip_in_reflectance": {"wavelength_nm": 650, "reflectance_percent": 51}, "interband_ε2": {"0.5 eV": 35, "0.75 eV": 33, "1 eV": 30, "1.25 eV": 29, "1.5 eV": 27, "2 eV": 20, "3 eV": 14, "5 eV": 5.2}, "colour_CIELAB": {"L*": 78, "a*": -3, "b*": 1, "C*": 3}, "sunlight_absorbed_by_an_opaque_piece_percent": 45, "daylight_through_a_10_nm_film_percent": 23, "width_of_hyperbolic_range_eV": 0.0, "absorption_of_a_small_sphere_in_water_um2_per_um3": {"400 to 700 nm": 16, "700 to 1350 nm": 4.9}, "mean_interband_ε2_from_800_to_2500_nm": 31}, "ground_state": {"method": "r²SCAN", "program": "dft", "energy_above_hull_meV_per_atom": 60, "magnetic_order": "none"}, "notes_on_the_results": {"notes": ["The free electrons' plasma energy is 2.61 eV (2.6 across c and 2.7 along c). The mean ε₁ first rises through zero at 0.40 eV, but with an ε₂ of 45 that is too damped to count as a plasmon. The lowest zero that is sharp, or has little loss, is the plasmon at 12.93 eV.", "The mean ε₂ of the transitions between bands is already over 1 at 0.3 eV, the lowest energy that is looked at, so no onset is given. A clear window, in which it stays under 1 just above the plasmon, is looked for only where the plasmon lies under 5 eV.", "At 633 nm, depending on the polarisation, it reflects 48% across c and 57% along c, a contrast of 9 points.", "The absorption of a small sphere of it in water has no strong, clear peak between 0.5 and 5 eV, but rises to 98 μm² per μm³ by 5 eV. The sphere's plasmon needs ε₁ near −3.5 and a small ε₂.", "From 1.54 eV to 1.80 eV, ε₁ is negative for one polarisation and positive for another, and that is the widest of several such stretches. But to count as hyperbolic it has to be larger in size than ε₂ in both, and no such range is 0.05 eV wide. Within that stretch it comes nearest at 1.68 eV, where ε is −2.1 + 22i across c and 2.7 + 29i along c."]}, "run_times": {"this_property": ["r²SCAN single point with independent-particle optics (10 atoms, 7×7×7 k-mesh, 119 bands, k·p interpolation between the k-points): 70 s on 4 vCPUs (AMD EPYC)."]}}